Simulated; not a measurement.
{"formula": "DyH2", "space_group": "Fm-3m", "property": "relaxed structure and formation energy", "method": {"name": "r²SCAN", "program": "our DFT code", "known_error": "On compounds of trivalent lanthanides with 4f in the core in our tests, it missed measured volumes by 1.5% and five formation enthalpies by 0.1 eV per atom on average. Its competing phases and elements may have used one too. Put on one zero, their energies agreed within 0.13 meV per atom in nine of ten, but about one magnetic run in fifty ended in another state."}, "notes": ["A learned potential took the relaxation's first steps, and DFT finished it. No distortion of lower symmetry was looked for, except any that an order of spins or orbitals brings, so the crystal may be unstable against one.", "The hull is built from a list of measured and predicted phases of these elements, in the same method. Most of those were relaxed by a learned potential and then loosely by DFT, which in a few left the potential's cell as it was.", "The states at the Fermi level are averaged over about 0.1 eV.", "The formation energy leaves out zero-point energy, which matters with so much hydrogen.", "Our list of phases has no other structure of this formula, so none was compared.", "Dy is calculated as trivalent, with its 4f electrons held in the core, so their moment and levels are left out. Its PAW file is pslibrary's, regenerated with an added f projector that was set by agreement with VASP.", "Holding 4f in the core leaves false steps in formation energy from one lanthanide to the next. The energy above the hull mostly cancels these steps. A frozen 4f shell overstates the lanthanides' contraction. In our r²SCAN tests against measured cells, insulators' volumes were typically 2% too large with Pr or Nd and 1 to 2% too small with Dy to Tm, against 0.5% too large with Y, La or Lu."], "caution": "Some of these results are doubtful; see the notes after them.", "values": {"formation_energy_eV_per_atom": -0.807, "energy_above_hull_meV_per_atom": 0, "band_gap_eV": 0.0, "states_at_fermi_level_per_eV_per_atom": 0.21, "unenhanced_sommerfeld_coefficient_mJ_per_K2_per_mol_of_atoms": 0.49, "density_g_per_cm3": 7.86, "volume_Å3_per_atom": 11.59, "magnetic_order_without_4f_moments": "none", "list_of_orders": [{"order": "parallel spins", "energy_meV_per_magnetic_atom": -4.0}, {"order": "no moments", "energy_meV_per_magnetic_atom": 0}], "dimensions_of_bonding": 3, "is_polar": false, "nearest_neighbours_Å": {"Dy–H": 2.24}, "neighbours": {"Dy": "8 H at 2.24 Å and 12 Dy at 3.66 Å [DyH₈ cube]", "H": "4 Dy at 2.24 Å"}, "lowest_mixture_of_other_formulas": [{"formula": "Dy10H21", "space_group": "P-1", "share_of_atoms": 0.975, "formation_energy_eV_per_atom": -0.793, "structure_is_by_analogy": true}, {"formula": "Dy3H", "space_group": "Pmma", "share_of_atoms": 0.025, "formation_energy_eV_per_atom": -0.296, "structure_is_by_analogy": true}], "energy_above_that_mixture_meV_per_atom": -26}, "measured": ["Measured at an unlisted temperature: a = 5.201 Å (Wyckoff, Crystal Structures, volume 1, 1963; COD 9009011). The relaxed volume is 1.1% smaller.", "The measured magnetic order is antiferromagnetic, from the heat capacity, at low temperature (quoted by Friedt et al., Physical Review B, 1979). The calculation holds the 4f electrons of Dy in the core, and so leaves out their moments.", "The measured Néel temperature is 3.3 K, with short-range order up to 6 K, by Mössbauer spectroscopy (Friedt et al., Physical Review B, 1979). The calculation holds the 4f electrons of Dy in the core, and so leaves out their moments.", "A real order can be non-collinear, or repeat over a longer distance than any of the few arrangements that are calculated.", "Measured: density 7.76 g/cm³ (fluorite).", "Measured: formation enthalpy -52.7 kcal/mol (from dissociation pressures).", "Measured: volume 11.72 Å³/atom (diffraction)."], "structure": {"cell": {"a": 5.181}, "sites": [["Dy", "4a", 0, 0, 0], ["H", "8c", 0.25, 0.25, 0.25]], "relaxed_in": "r²SCAN", "before_relaxation": {"source": "a measured one from the Crystallography Open Database", "space_group": "Fm-3m", "cell": {"a": 5.201}, "sites": [["Dy", "4a", 0, 0, 0], ["H", "8c", 0.25, 0.25, 0.25]]}}, "notes_on_the_results": {"notes": ["The formation energy is relative to hcp Dy (taken without spin, though weak 5d moments would lower it by about 20 meV per atom) and H₂ molecules.", "The relaxed crystal is itself among the listed phases, one from the Materials Project, and the Materials Project or the COD lists a sample in its space group.", "This is the lowest state found from two collinear starts. The list's distances and energies, per Dy, are from rougher runs with fewer k-points, on the structure relaxed from parallel spins. With the two compared states relaxed and with the full k-points, none of them keeps its moments."]}, "run_times": {"relaxation_and_ground_state": ["Our DFT code, r²SCAN single point, 4 runs (3 atoms): from 5 s (7×7×7 k-mesh, spin-polarised) to 6 s (1,024 k-points, light settings) on 4 vCPUs (AMD EPYC), summing to 22 s.", "Our DFT code, r²SCAN relaxation, 2 runs (3 atoms, 5 steps): 6 s (10×10×10 k-mesh) and 11 s (18×18×18 k-mesh) on 4 vCPUs (AMD EPYC).", "Our DFT code, r²SCAN relaxation (3 atoms, 18×18×18 k-mesh, spin-polarised, 4 steps): 7 s on 16 vCPUs (AMD EPYC).", "Our DFT code, r²SCAN single point with band energies (3 atoms, 11×11×11 k-mesh, bands at 199 k-points): 6 s on 4 vCPUs (AMD EPYC).", "Together these used 4.9 vCPU-minutes."]}}